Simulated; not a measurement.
{"formula": "WSe2", "space_group": "P6_3/mmc", "property": "point defect", "of": {"defect": "Ti on W's site"}, "method": {"name": "r²SCAN+rVV10 supercell at one k-point, searched from several starting structures in PBEsol, corrected for its size, and set against HSE06's band edges", "program": "VASP 6.6.1, with our DFT code for the band edges and the permittivity, and pydefect 0.10.1 for the correction", "known_error": "Twenty-nine levels of Ti to Cu, nearly all in tetrahedral semiconductors, were 0.2 eV from measured ones on average, but both in gaps of over 3.5 eV were 0.8 too high; formation energies were 0.5 eV off for Schottky and Frenkel pairs, nearly all in halides, and a like calculation of neutral oxygen vacancies was 0.8 eV off. This method failed a later check on 3d metals on a host atom's site, though it would have passed without the cases in Ge. It missed 8 of 35 measured levels, and we allowed at most a fifth. With each missed one put at a band edge, it was off by 19% of the gap on average, and a guess of mid-gap by 23%. That leaves out 10 more, which it hadn't been run for. Of the 19 in hosts other than Ge it missed 1, and was off by 10%, against that guess's 24%."}, "notes": ["Charges from +2 to −2 were calculated, in a supercell of 54 atoms whose images lie 9.9 Å apart. There, at one mean-value k-point, away from Γ, VASP relaxed 21 defect structures with PBEsol, and then, with r²SCAN+rVV10, the best at each charge that the defect held. A relaxation stops, often at its first step in the second functional, once it is predicted to gain under 4 meV more in the first or 8 meV in the second, and that gain is counted. One that runs out of steps may have up to 50 meV left. The size correction (after Kumagai and Oba) uses a static permittivity of 6.4 to 14.6 by axis.", "Each charge's spin was chosen at a k-point that splits degenerate levels, and in PBEsol unless another came close there, so a higher one may be the true one. An electron that might trap itself beside it wasn't sought. Only the nearest neighbours are listed, so longer bonds may be left out.", "The remaining notes are on the crystal's structure and ground state.", "The gap in r²SCAN+rVV10 is typically 20 to 30% too narrow, by our tests."], "caution": "Some of these results are doubtful; see the notes after them.", "structure": {"cell": {"a": 3.3, "c": 13.149}, "sites": [["W", "2c", "1/3", "2/3", 0.25], ["Se", "4f", "1/3", "2/3", 0.6233]], "relaxed_in": "r²SCAN+rVV10", "starting_structure": "a measured one from the Crystallography Open Database"}, "values": {"stable_charges": null, "transition_levels": null, "formation_energy_with_fermi_level_at_valence_band_top_eV": null, "formation_energy_with_fermi_level_in_mid_gap_eV": null}, "ground_state": {"method": "r²SCAN+rVV10", "program": "our DFT code", "energy_above_hull_meV_per_atom": 0, "magnetic_order": "none"}, "notes_on_the_results": {"notes": ["The band edges are HSE06's, by our DFT code, 1.5 eV apart. Aligned by the mean electrostatic potential, HSE06's valence-band top lies 0.18 eV below r²SCAN+rVV10's, and its conduction-band bottom 0.20 eV above r²SCAN+rVV10's, whose gap is 1.12 eV with the supercell's settings. These values leave out spin–orbit coupling, which narrows the ground state's gap by 0.08 eV. Unless it is said below, a deep level stays put while those edges move, so its depth changes by that edge's shift.", "The defect's levels aren't settled, since not every starting structure settled in the search for a distortion that traps a hole there.", "What follows is what came out all the same, and none of it is settled. As the Fermi level rises through the gap, the defect's charge goes from 0 to −1, then −2. (0/−1) lies 0.34 eV above the valence-band top and 1.16 eV below the conduction-band bottom. (−1/−2) lies 0.86 eV above the valence-band top and 0.64 eV below the conduction-band bottom.", "At a charge of 0, it has 6 Se at 2.53 Å, where W had 6 Se at 2.53 Å. At a charge of −1, with one unpaired electron and 82% of the atoms' spin on one Ti and six W, it has 6 Se at 2.53 Å, where W had 6 Se at 2.53 Å. At a charge of −2, it has 6 Se at 2.53 Å, where W had 6 Se at 2.53 Å.", "Formation energy, not settled: 0.72 eV with the Fermi level in mid-gap (1.13 eV at the valence-band top and −0.67 eV at the conduction-band bottom), under the conditions of growth that favour the defect most, with chemical potentials, counted from the elements at 0 K, of −2.19 eV for Ti and −0.12 eV for W, in equilibrium with solid TiSe₂ from the Materials Project. Where the energy is below zero, the defect would form until it had moved the Fermi level.", "At a charge of −2 the defect can capture a hole from the valence-band top, which frees 0.86 eV. Its luminescence isn't settled, since its levels aren't, so these numbers are only for information. The atoms then move, by 0.7 amu^½ Å in mass-weighted distance, and give 0.02 eV to phonons, so the emission peaks at 0.84 eV. They relax too little within the cell for the phonons' energy to be told from noise, but by a classical estimate the band is 0.07 eV wide at half its height at 300 K. As it came, that energy is 23 meV, for a Huang–Rhys factor of 0.7, which is only for information. The two states' parabolas cross 11.7 eV up, which is the classical barrier to capture without light. Any error in HSE06's gap passes into these energies.", "Where Ti has a partly filled d or f shell, its levels are less sure, since r²SCAN misplaces such a shell. The spin isn't settled, since with two unpaired electrons the charge of 0 lies only about 0.04 eV higher than with none. Not every starting structure settled in the search for a distortion that traps a hole at a charge of 0, so a lower state at a charge of +1 may have been missed.", "No functional gave this defect settled charges or levels, so there are none to compare. The defect wasn't calculated in DD-RSH-CAM.", "Across a series of dopants on W's site in this crystal, r²SCAN+rVV10, HSE06 and DD-RSH-CAM mostly agree on the trend of the levels that all three give as values. Among 15 dopants, 109 pairs of those levels have the same charges and lie at least 5% of the gap apart in some functional, and all three put 108 of these pairs in the same order. That leaves out any level that one of them doesn't settle, on which they may agree less. On whether a dopant can turn positive, negative, both or neither anywhere in the gap, they agree for 13 of the 15 whose stable charges all three give."]}, "run_times": {"this_property": ["Our DFT code, r²SCAN single point, 2 runs (6 atoms): 4 s (363 k-points) and 6 s (98 k-points) on 4 vCPUs.", "Our DFT code, r²SCAN single point with band energies, 3 runs (6 atoms): from 4 s (98 k-points, bands at 27 k-points) to 15 s (243 k-points, bands at 4 k-points) on 4 vCPUs, summing to 28 s.", "Our DFT code, HSE06 single point with band energies (6 atoms, 128 k-points, bands at 3 k-points): 21 s on 16 vCPUs (AMD EPYC).", "Our DFT code, r²SCAN DFPT Γ-point phonons, permittivity and Born charges with their ground state (6 atoms, 128 k-points, further k-points of its own for the field's response): 44 s on 4 vCPUs (AMD EPYC 9R45).", "pydefect, finite-size charge corrections, 23 runs: 2 to 3 s each on 4 vCPUs (Intel Xeon), summing to 48 s.", "Its runs, timed or not, include those on the perfect crystal, and any on an element, but not those behind its hull of competing phases."]}}